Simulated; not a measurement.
{"formula": "Cs2CdNiF6", "space_group": "Fm-3m", "property": "Bader charges", "method": {"name": "r²SCAN+U (U = 2.4 eV on Ni), with Bader's analysis of the density", "program": "our DFT code", "known_error": "In our tests on over 100 crystals, our DFT code's and VASP's mean charges of an element differed by 0.01 e in the median, and by about 0.3 e at most, in perchlorates, where our DFT code's match a calculation with all the electrons."}, "notes": ["A Bader charge is not an oxidation state: in a salt it's usually smaller, and in an alloy it also counts how the atoms share the space.", "Our own script averages the atoms' charges, and gives any maximum of the density on a bond between two like atoms of a non-metal or metalloid to those atoms.", "The remaining notes are on the crystal's structure and ground state.", "In our tests on five chlorides and bromides, the gap in r²SCAN with a U was up to 1.5 eV too narrow. We have tested no fluoride, whose gap may be several eV too narrow.", "r²SCAN+U can choose the wrong magnetic order, or give one to a crystal that really has none."], "structure": {"cell": {"a": 8.641}, "sites": [["Cs", "8c", 0.25, 0.25, 0.25], ["Cd", "4a", 0, 0, 0], ["Ni", "4b", 0.5, 0.5, 0.5], ["F", "24e", 0.2624, 0, 0]], "relaxed_in": "r²SCAN+U (U = 2.4 eV on Ni)", "starting_structure": "a calculated one from the Alexandria database"}, "values": {"mean_charges_e": {"Cs": 0.92, "Cd": 1.5, "Ni": 1.5, "F": -0.8}, "mean_basin_volumes_Å3": {"Cs": 28.9, "Cd": 14.0, "Ni": 9.0, "F": 13.4}}, "ground_state": {"method": "r²SCAN+U", "program": "our DFT code", "energy_above_hull_meV_per_atom": 17, "magnetic_order": "antiferromagnetic"}, "run_times": {"this_property": ["Our DFT code, r²SCAN+U single point with Bader charges (20 atoms, 108 k-points, spin-polarised): 88 s on 4 vCPUs (Intel Xeon)."]}}